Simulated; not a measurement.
{"formula": "CsRb(BF4)2", "space_group": "R-3m", "property": "spin–orbit splittings at the band edges", "method": {"name": "r²SCAN with spin–orbit coupling", "program": "dft", "known_error": "In our tests on 11 semiconductors with no atom heavier than tellurium, r²SCAN's split-off energies were typically 5% under the measured ones (in Carrier and Wei, arXiv:cond-mat/0403409), while its gaps are usually too narrow, and its spin splittings have had only one test against measurement (Sakano et al., arXiv:1205.3005)."}, "notes": ["The bands, and so the gap, were made self-consistent with spin–orbit coupling, with no atom moved.", "The crystal has an inversion, which with time reversal keeps every level twofold, so no band's spins are split.", "The remaining notes are on the crystal's structure and ground state.", "The gap of a halide in r²SCAN is typically 25 to 35% too narrow, by our tests."], "structure": {"cell": {"a": 5.502, "c": 22.935}, "sites": [["Cs", "3a", 0, 0, 0], ["Rb", "3b", 0, 0, 0.5], ["B", "6c", 0, 0, 0.2407], ["F", "6c", 0, 0, 0.1796], ["F", "18h", 0.1386, 0.8614, 0.2614]], "relaxed_in": "r²SCAN", "starting_structure": "a calculated one, made by putting other elements into a structure from the Materials Project or the Crystallography Open Database and relaxing it with the learned potential PET-OMat"}, "values": {"r²SCAN_gap_without_the_coupling_eV": 8.75, "r²SCAN_gap_with_the_coupling_eV": 8.73, "valence_top_at": "Γ", "conduction_bottom_at": "Γ", "valence_spin_splitting_meV": 0, "valence_spin_splitting_coefficient_α_eV_Å": 0, "conduction_spin_splitting_meV": 0, "conduction_spin_splitting_coefficient_α_eV_Å": 0}, "ground_state": {"method": "r²SCAN", "program": "dft", "energy_above_hull_meV_per_atom": 4, "magnetic_order": "none"}, "notes_on_the_results": {"notes": ["Without the coupling, neither edge is a threefold level that lies clear of the other bands, so no split-off energy is given."]}, "run_times": {"this_property": ["r²SCAN+SOC single point with band energies (12 atoms, 49 k-points, with a search for the band edges over many further k-points): 9 s on 16 vCPUs (Intel Xeon)."]}}